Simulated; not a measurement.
{"formula": "Ti4Zn3Al", "space_group": "Pmmm", "property": "relaxed structure and formation energy", "method": {"name": "r²SCAN", "program": "dft", "known_error": "On alloys and other crystals with few anions or none in our tests, it missed measured formation enthalpies by 0.05 eV per atom and volumes by 1.5% on average. Its competing phases and elements may have used any of our builds. Put on one zero, their energies agreed within 0.13 meV per atom in nine of ten, but about one magnetic run in fifty ended in another state."}, "notes": ["A learned potential took the relaxation's first steps, and DFT finished it. No distortion of lower symmetry was looked for, except any that an order of spins or orbitals brings, so the crystal may be unstable against one.", "The hull is built from a list of measured and predicted phases of these elements, in the same method. Most of those were relaxed by a learned potential and then loosely by DFT, which in a few left the potential's cell as it was.", "In our tests the cohesive energies of 22 transition metals missed by 0.4 eV per atom on average, and a compound carries its elements' errors in proportion.", "The states at the Fermi level are averaged over about 0.1 eV.", "A label such as Ti1 counts that element's sites, in the structure's order.", "The formation energy is relative to ω-Ti (lower in r²SCAN than its usual form), hcp Zn and fcc Al.", "Our list of phases has no other structure of this formula, so none was compared.", "r²SCAN can give a metal moments that are too large, or that the real one lacks, and can choose the wrong order."], "structure": {"cell": {"a": 3.967, "b": 3.959, "c": 7.927}, "sites": [["Ti", "1a", 0, 0, 0], ["Ti", "1c", 0, 0, 0.5], ["Ti", "2r", 0, 0.5, 0.2468], ["Zn", "1f", 0.5, 0.5, 0], ["Zn", "2s", 0.5, 0, 0.2505], ["Al", "1h", 0.5, 0.5, 0.5]], "relaxed_in": "r²SCAN", "before_relaxation": {"source": "a calculated one from the Alexandria database", "space_group": "Pmmm", "cell": {"a": 3.961, "b": 3.978, "c": 7.962}, "sites": [["Ti", "1a", 0, 0, 0], ["Ti", "1c", 0, 0, 0.5], ["Ti", "2r", 0, 0.5, 0.2477], ["Zn", "1f", 0.5, 0.5, 0], ["Zn", "2s", 0.5, 0, 0.2507], ["Al", "1h", 0.5, 0.5, 0.5]]}}, "values": {"formation_energy_eV_per_atom": -0.311, "energy_above_hull_meV_per_atom": 0, "cohesive_energy_eV_per_atom": 3.65, "band_gap_eV": 0.0, "states_at_fermi_level_per_eV_per_atom": 0.46, "unenhanced_sommerfeld_coefficient_mJ_per_K2_per_mol_of_atoms": 1.07, "density_g_per_cm3": 5.53, "volume_Å3_per_atom": 15.56, "magnetic_order": "antiferromagnetic", "kind_of_order_is_decided_in_this_method": true, "net_moment_μB_per_formula_unit": 0.0, "dimensions_of_bonding": 3, "is_polar": false, "nearest_neighbours_Å": {"Ti–Ti": 2.78, "Ti–Zn": 2.79, "Zn–Al": 2.8}, "neighbours": {"Ti1": "4 Ti at 2.78 Å and 8 Zn (4 at 2.80 and 4 at 2.81 Å) [cuboctahedron]", "Ti2": "4 Zn at 2.80 Å, 4 Al at 2.80 Å and 4 Ti at 2.82 Å [cuboctahedron]", "Ti3": "4 Ti (2 at 2.78 and 2 at 2.82 Å), 6 Zn (2 at 2.79 and 4 at 2.80 Å) and 2 Al at 2.82 Å [cuboctahedron]", "Zn1": "8 Ti (4 at 2.79 and 4 at 2.80 Å) and 4 Zn at 2.80 Å [cuboctahedron]", "Zn2": "2 Al at 2.80 Å, 8 Ti (6 at 2.80 and 2 at 2.81 Å) and 2 Zn at 2.80 Å [cuboctahedron]", "Al": "4 Zn at 2.80 Å and 8 Ti (4 at 2.80 and 4 at 2.82 Å) [cuboctahedron]"}, "shortest_distances_of_other_pairs_Å": {"Al–Al": 3.96}, "lowest_mixture_of_other_formulas": [{"formula": "TiZn", "space_group": "P4/mmm", "share_of_atoms": 0.625, "formation_energy_eV_per_atom": -0.263, "structure_is_by_analogy": true}, {"formula": "Ti3ZnAl2", "space_group": "P4/mmm", "share_of_atoms": 0.375, "formation_energy_eV_per_atom": -0.388, "structure_is_from": "Alexandria"}], "energy_above_that_mixture_meV_per_atom": -1}, "notes_on_the_results": {"notes": ["The relaxed crystal is itself among the listed phases, one from Alexandria."]}, "run_times": {"relaxation_and_ground_state": ["The learned potential PET-MAD, first guess at the structure, which DFT may not use (8 atoms): 12 s on 4 vCPUs (AMD EPYC).", "r²SCAN single point, 11 runs (8 atoms): from 9 s (280 k-points, light settings) to 24 s (384 k-points, spin-polarised, light settings) on 4 vCPUs (AMD EPYC), summing to 3.2 min.", "r²SCAN single point, 21 runs (spin-polarised): from 8 s (8 atoms, 700 k-points) to 61 s (32 atoms, 240 k-points) on 16 vCPUs (AMD EPYC), summing to 6.8 min.", "r²SCAN relaxation, 3 runs (spin-polarised, 5 steps): from 12 s (8 atoms, 294 k-points) to 53 s (32 atoms, 96 k-points) on 16 vCPUs (AMD EPYC), summing to 93 s.", "r²SCAN single point, 2 runs (8 atoms, 280 k-points, spin-polarised, light settings): 3.9 to 5.1 min each on 4 vCPUs (AMD EPYC).", "r²SCAN single point with band energies (16 atoms, 480 k-points, bands at 170 k-points, spin-polarised): 40 s on 16 vCPUs (AMD EPYC).", "Together these used 3.2 vCPU-hours."]}}